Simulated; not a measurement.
{"formula": "Sc2Co4Ga3", "space_group": "Cmce", "property": "relaxed structure and formation energy", "method": {"name": "r²SCAN", "program": "dft", "known_error": "On magnetic metals in our tests, it missed measured formation enthalpies by 0.08 eV per atom and volumes by 2% on average. Its competing phases and elements may have used any of our builds. Put on one zero, their energies agreed within 0.13 meV per atom in nine of ten, but about one magnetic run in fifty ended in another state."}, "notes": ["A learned potential took the relaxation's first steps, and DFT finished it. No distortion of lower symmetry was looked for, except any that an order of spins or orbitals brings, so the crystal may be unstable against one.", "The hull is built from a list of measured and predicted phases of these elements, in the same method. Most of those were relaxed by a learned potential and then loosely by DFT, which in a few left the potential's cell as it was.", "In our tests the cohesive energies of 22 transition metals missed by 0.4 eV per atom on average, and a compound carries its elements' errors in proportion.", "The states at the Fermi level are averaged over about 0.1 eV.", "A label such as Co1 counts that element's sites, in the structure's order.", "The formation energy is relative to hcp Sc (ferromagnetic in r²SCAN, unlike the real metal; the moments lower that metal by about 40 meV per Sc atom), ferromagnetic fcc Co (lower in r²SCAN than its usual form) and α-Ga.", "Our list of phases has no other structure of this formula, so none was compared.", "r²SCAN puts the magnetic metals Cr, Fe and Co too low in energy beside many of their compounds, so one that has been made can seem unstable, most of all where that element is among its competing phases. In our tests, the formation energies of CoSb, Co₂P, Zr₂Co, HfCo₂, FeGe, FeSi and Cr₃Si lay about 0.1 to 0.2 eV per atom above measured ones, but those of Pt's alloys with Cr or Fe (CrPt₃, FePt, FePt₃ and Fe₃Pt) lay about as far below.", "r²SCAN can give a metal moments that are too large, or that the real one lacks, and can choose the wrong order."], "caution": "Some of these results are doubtful; see the notes after them.", "structure": {"cell": {"a": 5.118, "b": 14.743, "c": 6.872}, "sites": [["Sc", "8f", 0, 0.0984, 0.4079], ["Co", "8e", 0.25, 0.4209, 0.25], ["Co", "8f", 0, 0.167, -0.0036], ["Ga", "4a", 0, 0, 0], ["Ga", "8e", 0.25, 0.2534, 0.25]], "relaxed_in": "r²SCAN", "before_relaxation": {"source": "a calculated one from the Alexandria database", "space_group": "Cmce", "cell": {"a": 5.266, "b": 14.863, "c": 6.58}, "sites": [["Sc", "8f", 0, 0.1001, 0.41], ["Co", "8e", 0.25, 0.4243, 0.25], ["Co", "8f", 0, 0.1644, 0.0114], ["Ga", "4a", 0, 0, 0], ["Ga", "8e", 0.25, 0.2597, 0.25]]}}, "values": {"formation_energy_eV_per_atom": -0.331, "energy_above_hull_meV_per_atom": 80, "cohesive_energy_eV_per_atom": 4.27, "band_gap_eV": 0.0, "states_at_fermi_level_per_eV_per_atom": 0.48, "unenhanced_sommerfeld_coefficient_mJ_per_K2_per_mol_of_atoms": 1.13, "density_g_per_cm3": 6.85, "volume_Å3_per_atom": 14.4, "magnetic_order": "antiferromagnetic", "kind_of_order_is_decided_in_this_method": false, "net_moment_μB_per_formula_unit": 0.0, "dimensions_of_bonding": 3, "is_polar": false, "nearest_neighbours_Å": {"Co–Ga": 2.43, "Sc–Co": 2.69}, "neighbours": {"Sc": "7 Co at 2.69 to 3.11 Å, 5 Ga (2 at 2.83, 2 at 3.01 and 1 at 3.16 Å) and 3 Sc (1 at 3.16 and 2 at 3.36 Å)", "Co1": "3 Ga (2 at 2.44 and 1 at 2.47 Å), 4 Co (2 at 2.49 and 2 at 2.56 Å) and 4 Sc (2 at 2.69 and 2 at 3.11 Å)", "Co2": "5 Ga (2 at 2.43, 1 at 2.46 and 2 at 2.51 Å), 2 Co at 2.49 Å and 3 Sc (2 at 2.83 and 1 at 3.00 Å)", "Ga1": "6 Co (4 at 2.44 and 2 at 2.46 Å) and 6 Sc (4 at 3.01 and 2 at 3.16 Å) [icosahedron]", "Ga2": "5 Co (2 at 2.43, 1 at 2.47 and 2 at 2.51 Å), 2 Ga at 2.56 Å and 2 Sc at 2.83 Å"}, "lowest_mixture_of_other_formulas": [{"formula": "Sc3CoGa5", "space_group": "P-62m", "share_of_atoms": 0.571, "formation_energy_eV_per_atom": -0.651, "structure_is_by_analogy": true}, {"formula": "Co", "share_of_atoms": 0.333}, {"formula": "Sc2Co3Ga", "space_group": "P6_3/mmc", "share_of_atoms": 0.095, "formation_energy_eV_per_atom": -0.416, "structure_is_from": "OQMD"}], "energy_above_that_mixture_meV_per_atom": 80}, "notes_on_the_results": {"notes": ["The magnetic order is undecided, since the lowest states are too close to rank with confidence.", "In its magnetic order, a distortion strains the crystal by up to 0.3%, which is averaged out in the structure that is given."]}, "run_times": {"relaxation_and_ground_state": ["The learned potential PET-OMat, first guess at the structure, which DFT may not use (18 atoms): 9 s on 4 vCPUs (AMD EPYC).", "r²SCAN single point, 2 runs (18 atoms): 24 s (200 k-points, light settings) and 32 s (48 k-points, spin-polarised) on 4 vCPUs (Intel Xeon).", "r²SCAN single point, 45 runs (spin-polarised): from 19 s (18 atoms, 192 k-points, light settings) to 5.5 min (18 atoms, 200 k-points, light settings) on 16 vCPUs (Intel Xeon), summing to 60 min.", "r²SCAN relaxation, 3 runs (spin-polarised): from 67 s (18 atoms, 160 k-points, 7 steps) to 4.9 min (36 atoms, 80 k-points, 10 steps) on 16 vCPUs (Intel Xeon), summing to 8.4 min.", "r²SCAN single point (18 atoms, 200 k-points, spin-polarised, light settings): 7.9 min on 16 vCPUs (Intel Xeon).", "r²SCAN single point (18 atoms, 200 k-points, spin-polarised, light settings): 13 min on 32 vCPUs (Intel Xeon).", "r²SCAN single point, with its SCF unconverged (18 atoms, 200 k-points, spin-polarised, light settings): 13 min on 16 vCPUs (Intel Xeon).", "r²SCAN single point with band energies (36 atoms, 180 k-points, bands at 138 k-points, spin-polarised): 3.9 min on 16 vCPUs (Intel Xeon).", "Together these used 32 vCPU-hours."]}}